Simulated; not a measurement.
{"step": "C2H6* → C2H5* + H*", "face": "D0₂₃-ZrAl₃(110)", "about": "Part of a network of reactions for the thermal atomic layer deposition of ZrAl3 on itself. The slab was cut from the crystal at rev-vdW-DF2's lattice (a = 4.007, c = 17.296 Å), and is 8.6 Å thick, with its lowest 57% of atoms held and Al outermost. In rev-vdW-DF2 it had the lowest surface energy of 26 endings of 5 low-index faces that aren't polar, each in its smallest cell, at chemical potentials midway between those of the film's equilibria with its two neighbouring solids. In rev-vdW-DF2's tests of this slab with Cl, CO and an adatom, a finer k-mesh than the energies' moved an energy of adsorption by up to 0.03 eV (1.9%), a wider cell (where the site was the same) by 0.01 eV (0.7%), and more held layers by 0.05 eV (3.6%), where the percentages are of those energies' mean size. The film is taken to be this form of the crystal, though it may grow in another, or be amorphous.", "method": "Plane-wave PAW DFT in our DFT code. rev-vdW-DF2 made the structures and vibrations, from starts that learned potentials proposed, and r²SCAN+rVV10, optB88-vdW and RPBE are single points on those structures. optB88-vdW is close kin to rev-vdW-DF2, so their agreement shows little, and RPBE has no dispersion, so it binds large fragments too weakly. A star marks what is adsorbed. Each fragment is alone in its cell on a clean face, where a film that grows is crowded and rough. Energies are electronic, with no zero-point energy unless they say so. The slab is Al66Zr18, with its lowest 48 atoms held, in a cell of 1.47 nm² by 27.5 Å, with a dipole correction. Its k-mesh is 2×2 shifted for structures and 3×3 shifted for energies, which are extrapolated from a Gaussian smearing of 0.2 eV. Each energy had a search for lower electronic states. rev-vdW-DF2's also tested for a magnet, and the other methods have spin only where it found one. Wavenumbers are with the slab held still, so by the reduced mass the stretch of a bond to one of its atoms is too low, by up to about half where that atom is much the lighter. Reactants and products are each at their lowest found, and apart, from runs that aren't among those timed here. Free molecules and solids were relaxed in rev-vdW-DF2 too, in cells and meshes of their own, and each method has one cutoff for them and the slab. Atoms count as bonded within 1.22 times the sum of their covalent radii plus 0.1 Å, and hollows of different stacking aren't told apart.", "search": "The learned potential PET-MAD began 18 scans and 40 guesses with the bonds half made, and refined the lowest, which it also tried at 24 other places. Another learned potential climbed from 32 copies of the lowest tops. DFT tried 3 of the lowest paths, and a lower one may exist. Moves between sites and conformers are taken to be faster than the step. One calculator jumped between all these structures, which is the likely cause of any warning on its trajectory's energy.", "known_errors": ["Against 15 barriers of small molecules on Ru, Rh, Ir and NiAl, derived from measurements (three are those of functionals that match molecular beams, one of them RPBE), the mean absolute error was 0.41 eV (46% of the mean size) in rev-vdW-DF2, 0.50 (55%) in r²SCAN+rVV10, 0.35 (39%) in optB88-vdW and 0.16 (18%) in RPBE. On average rev-vdW-DF2 put the 7 from the gas 0.56 eV (77%) too low, the 5 splittings on the surface 0.29 eV (31%) too low and the 3 recombinations 0.28 eV (22%) too high. In rev-vdW-DF2, 29 differences between them of over 0.2 eV (0.87 on average) were 58% off, and 86% had the right sign. So rev-vdW-DF2 missed our pass mark (0.2 eV and 25%, with differences under 50% off and 85% right in sign). RPBE met it. Trends between faces are barely tested. No measured case had a halogen, a precursor or a large ligand, or was on Mo or a silicide.", "A random 162 steps were searched again on PET-MAD alone, about three times as hard and from another seed. In rev-vdW-DF2 its top was over 0.1 eV lower (about 14% of a typical barrier) in 24, and that much higher in 11. Only 10 of the lower ones were converged saddles that lead to the products, and those were at most 0.5 eV lower.", "As a test of the program alone, VASP made r²SCAN+rVV10 single points on the same structures for 1099 steps of smaller fragments without spin. Its barriers differed from our DFT code's by a mean 0.004 eV (0.6% of their mean size), and by at most 0.03."], "outcome": "The top is a saddle that was converged on DFT's forces, with a negative curvature along its mode. DFT relaxations from its two sides gave the structures before and after it. Those could stop at 0.05 eV/Å, so either may be a shelf and no true minimum.", "top_above_the_reactants_eV": {"rev-vdW-DF2": 1.33, "r²SCAN+rVV10": 1.36, "optB88-vdW": 1.38, "RPBE": 1.53, "range": "0.20 eV, 14% of their mean size (0.05 eV without RPBE)"}, "top_above_the_free_molecule_eV": {"rev-vdW-DF2": 1.12, "r²SCAN+rVV10": 1.16, "optB88-vdW": 1.12, "RPBE": 1.61, "range": "0.49 eV, 39% of their mean size (0.04 eV without RPBE)", "signs": "agree"}, "reaction_energy_eV": {"rev-vdW-DF2": 0.17, "r²SCAN+rVV10": 0.17, "optB88-vdW": 0.16, "RPBE": 0.38, "range": "0.22 eV, 100% of their mean size (0.01 eV without RPBE)", "signs": "agree"}, "rates": {"about": "By transition-state theory, at kT/h over the highest in free energy of the top and the two sides, with no tunnelling, diffusion or count of equivalent paths. Where two fragments meet, a constant is per site, and is to be multiplied by both coverages. The adsorbate's atoms vibrate harmonically on a rigid slab, with imaginary modes and those under 50 cm⁻¹ raised to that, which understates the entropy of what is loosely bound.", "°C": [200, 300, 400], "forward": {"rev-vdW-DF2_zero_point_change_to_the_top_eV": -0.17, "rev-vdW-DF2_prefactor_over_the_top_at_300_°C_per_s": "1.3e+11", "log10_rate_constant_per_s": {"rev-vdW-DF2": [-1.3, 0.9, 2.4], "r²SCAN+rVV10": [-1.6, 0.6, 2.2], "optB88-vdW": [-1.9, 0.4, 2.0], "RPBE": [-3.4, -0.9, 0.9], "range": [2.1, 1.8, 1.5], "range_without_RPBE": [0.6, 0.5, 0.4]}}, "backward": {"rev-vdW-DF2_zero_point_change_to_the_top_eV": -0.02, "rev-vdW-DF2_prefactor_over_the_top_at_300_°C_per_s": "6.2e+12", "log10_rate_constant_per_s": {"rev-vdW-DF2": [0.6, 2.7, 4.3], "r²SCAN+rVV10": [0.3, 2.5, 4.1], "optB88-vdW": [-0.1, 2.2, 3.8], "RPBE": [0.7, 2.9, 4.4], "range": [0.8, 0.7, 0.6], "range_without_RPBE": [0.7, 0.5, 0.5]}}, "from_the_gas": {"about": "Of an ideal gas that is trapped at every collision, and then either leaves or takes this step, on 15 sites a nm².", "collisions_per_site_and_s_at_10_Pa": [15000.0, 13000.0, 12000.0], "log10_chance_per_collision": {"rev-vdW-DF2": [-13.1, -11.1, -9.7], "r²SCAN+rVV10": [-13.5, -11.4, -10.0], "optB88-vdW": [-13.1, -11.2, -9.7], "RPBE": [-18.3, -15.4, -13.3], "range": [5.2, 4.3, 3.6], "range_without_RPBE": [0.4, 0.3, 0.3]}}}, "in_rev-vdW-DF2": {"apart": {"C2H6*": "no bond to the slab", "C2H5*": "C to 1 Al", "H*": "H to 2 Al"}, "along_the_path": {"before": {"eV_against_the_top_on_the_structures_mesh": -1.32, "parting_C5–H7_Å": 1.1, "bonded": "no bond to the slab"}, "top": {"eV_against_the_top_on_the_structures_mesh": 0.0, "parting_C5–H7_Å": 1.56, "bonded": "C to 1 Al; H to 2 Al"}, "after": {"eV_against_the_top_on_the_structures_mesh": -0.84, "parting_C5–H7_Å": 2.48, "bonded": "C to 1 Al; H to 2 Al"}}, "at_the_top": {"bonds_to_the_slab_Å": {"C5–Al(s)": [2.23], "H7–Al(s)": [1.76, 1.97]}, "own_bonds_Å": {"C1–H2": 1.1, "C1–H3": 1.1, "C1–H4": 1.1, "C1–C5": 1.52, "C5–H6": 1.1, "C5–H8": 1.11}, "bader_charge_e": -0.88, "bader_charges_e": {"C1": 0.03, "H2": 0.0, "H3": -0.01, "H4": -0.01, "C5": -0.4, "H6": 0.01, "H7": -0.52, "H8": 0.01}, "work_function_eV": {"clean": 4.21, "with_it": 4.06}, "largest_move_of_a_slab_atom_Å": 0.15, "wavenumbers_cm-1": "1228i 38 60 133 185 229 314 645 678 876 953 1007 1098 1185 1342 1363 1431 1437 1442 2894 2918 2970 2974 2995", "structure_Å": "C1 0.00 0.00 2.91; H2 0.08 0.07 4.00; H3 -0.51 -0.95 2.67; H4 1.02 -0.06 2.50; C5 -0.76 1.18 2.33; H6 -1.73 1.36 2.81; H7 -1.58 0.49 1.19; H8 -0.19 2.13 2.42; Al(s) -0.56 1.44 0.12; Al(s) -2.63 -0.67 -0.01"}}, "notes": ["No barrier was sought between the gas and its adsorbed state."], "run_times": ["a search for a fragment's poses with the learned potential PET-MAD (92 atoms): 174 s on 16 vCPUs (AMD EPYC).", "a search for a step's saddles with the learned potential PET-MAD (92 atoms): 1,153 s on 16 vCPUs (Intel Xeon).", "rev-vdW-DF2 search for a saddle and its ends in our DFT code, with the learned potential PET-MAD choosing the steps (92 atoms): 930 s on 16 vCPUs (Intel Xeon).", "rev-vdW-DF2 relaxation of a slab in our DFT code (84 atoms): 34 s on 16 vCPUs (Intel Xeon).", "rev-vdW-DF2 single point on a slab in our DFT code, with a search for lower electronic states, 3 runs (84 to 92 atoms): 20 to 343 s each on 16 vCPUs (AMD EPYC).", "r²SCAN+rVV10 single point on a slab in our DFT code, with a search for lower electronic states, 2 runs (84 to 92 atoms): 112 to 288 s each on 16 vCPUs (AMD EPYC, Intel Xeon).", "optB88-vdW single point on a slab in our DFT code, with a search for lower electronic states, 2 runs (84 to 92 atoms): 49 to 71 s each on 16 vCPUs (AMD EPYC).", "RPBE single point on a slab in our DFT code, with a search for lower electronic states, 2 runs (84 to 92 atoms): 30 to 73 s each on 16 vCPUs (AMD EPYC, Intel Xeon).", "searches for saddles and their ends with a learned potential, and not DFT (92 atoms): 20 s on one shared H100.", "rev-vdW-DF2 force constants of an adsorbate by finite differences in our DFT code, 2 runs (92 atoms): 565 to 872 s each on 16 vCPUs (Intel Xeon)."]}